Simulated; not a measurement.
{"formula": "CuBSe2", "space_group": "Pna2_1", "property": "point defect", "of": {"defect": "B on Se's site", "site": ["Se", "4a", 0.1072, 0.144, 0.607]}, "method": {"name": "DD-RSH-CAM supercell at one k-point, with the atoms held where r²SCAN left them after a search in PBEsol, and corrected for its size", "program": "VASP 6.6.1, with our DFT code for the band gap and the permittivities, and pydefect 0.10.1 for the correction"}, "notes": ["Only the nearest neighbours are listed, so longer bonds may be left out.", "The remaining notes are on the crystal's structure and ground state.", "r²SCAN puts Cu's and Ag's filled d levels too high, so such a compound's gap is typically 0.6 to 1.1 eV too narrow, and can close."], "caution": "Some of these results are doubtful; see the notes after them.", "structure": {"cell": {"a": 6.137, "b": 7.381, "c": 5.986}, "sites": [["Cu", "4a", 0.0876, 0.1257, 0], ["B", "4a", 0.0647, 0.6266, 0.0084], ["Se", "4a", 0.0577, 0.6044, 0.6558], ["Se", "4a", 0.1072, 0.144, 0.607]], "relaxed_in": "r²SCAN", "starting_structure": "a calculated one from the Alexandria database"}, "values": {"host_band_gap_eV": 2.87, "stable_charges": [1, 0, -1, -2, -3], "further_charges_may_be_stable": true, "transition_levels": [{"charges": "+1/0", "above_valence_band_eV": null, "below_conduction_band_eV": null}, {"charges": "0/-1", "above_valence_band_eV": null, "below_conduction_band_eV": null}, {"charges": "-1/-2", "above_valence_band_eV": 2.05, "below_conduction_band_eV": 0.82}, {"charges": "-2/-3", "above_valence_band_eV": 2.1, "below_conduction_band_eV": 0.77}]}, "ground_state": {"method": "r²SCAN", "program": "our DFT code", "energy_above_hull_meV_per_atom": 44, "magnetic_order": "none"}, "notes_on_the_results": {"notes": ["Charges from +1 to −3 were calculated, in a supercell of 64 atoms whose images lie 11.3 Å apart. There, at one mean-value k-point, away from Γ, VASP relaxed 16 defect structures with PBEsol, and then, with r²SCAN, the best at each charge that the defect held. A relaxation stops, often at its first step in the second functional, once it is predicted to gain under 4 meV more in the first or 8 meV in the second, and that gain is counted. One that runs out of steps may have up to 50 meV left. The size correction (after Kumagai and Oba) uses a static permittivity of 9.3 to 9.8 by axis. Of two sites it is on the one that is lowest at a charge of −3, by 0.03 eV in PBEsol. Its other charges were started only there, and on another site its levels may differ.", "VASP then ran DD-RSH-CAM on five of the defect's structures and on the perfect cell, with the atoms held. Those are the states that were stable in r²SCAN or might become so, and the hybrid hasn't tested any other charge. The valence-band top is the perfect cell's highest level, moved by r²SCAN's step from its k-point to the true top, and the gap of 2.9 eV is DD-RSH-CAM's by our DFT code. DD-RSH-CAM's share of exact exchange falls from 100% at short range to 12% at long range, which is the inverse of the crystal's electronic permittivity, and is half way between at 0.4 Å. In our tests DD-RSH-CAM gives Cu₂O its measured gap, but makes those of CuCl, CuBr and CuI 0.5 to 0.8 eV too wide.", "A carrier that is widely spread in r²SCAN isn't shown to be localised in the hybrid. In so small a cell its exchange with itself and the size correction then make its level too deep, so that isn't settled. In our tests such acceptors came out 0.15 to 0.35 eV deeper than measured.", "As the Fermi level rises through the gap, the defect's charge seems to go from +1 to 0, then −1, then −2, then −3. (+1/0) isn't settled, and came out 0.34 eV above the valence-band top and 2.54 eV below the conduction-band bottom. (0/−1) isn't settled, and came out 0.53 eV above the valence-band top and 2.34 eV below the conduction-band bottom. (−1/−2) lies 2.05 eV above the valence-band top and 0.82 eV below the conduction-band bottom. (−2/−3) lies 2.10 eV above the valence-band top and 0.77 eV below the conduction-band bottom.", "Counting from the valence-band top, the study from r²SCAN's energies, in HSE06's gap of 2.6 eV, has (+1/−1) at 0.27 eV; (−1/−3) at 1.79 eV. That puts (+1/−1) 2.34 eV and (−1/−3) 0.82 eV below HSE06's conduction-band bottom.", "At a charge of −3, it has 2 B at 1.57 Å and 2 Cu at 2.06 Å, where Se had 2 B at 2.09 Å and 2 Cu at 2.36 to 2.41 Å, and 2 B atoms have moved 0.9 to 1.1 Å off their sites. At a charge of −2, with one unpaired electron and 49% of the atoms' spin on one B and one Cu, it has 2 B at 1.67 Å and 2 Cu at 2.03 to 2.08 Å, where Se had 2 B at 2.09 Å and 2 Cu at 2.36 to 2.41 Å, and lies 0.3 Å off the site. At a charge of −1, it has 2 B at 1.71 Å and 2 Cu at 2.05 to 2.12 Å, where Se had 2 B at 2.09 Å and 2 Cu at 2.36 to 2.41 Å, and lies 0.4 Å off the site. At a charge of 0, with one unpaired electron and 47% of the atoms' spin on one B and two Cu, it has 2 B at 1.70 to 1.74 Å and 2 Cu at 2.05 to 2.13 Å, where Se had 2 B at 2.09 Å and 2 Cu at 2.36 to 2.41 Å, and lies 0.3 Å off the site. At a charge of +1, it has 1 B at 1.63 Å and 2 Cu at 1.99 Å, where Se had 2 B at 2.09 Å and 2 Cu at 2.36 to 2.41 Å (of which 1 B is now 3.49 Å away), and lies 0.8 Å off the site.", "At a charge of 0, DD-RSH-CAM leaves a force of 1.1 eV/Å, net of any in the perfect cell, on an atom, so that state might gain up to some tenths of an eV by relaxing.", "The study in r²SCAN has these doubts, which the hybrid hasn't tested. A separate search, for the crystal's doping limits, found this defect lower, with a formation energy at the valence-band top of 3.04 eV at a charge of −1 and 4.71 eV at −2, though perhaps on another site. So a stable charge or a level may be missing or wrong here.", "The charge −2 is stable by only 0.03 eV, which is within this method's error, so it may not be stable at all.", "Another form of this crystal is 2 meV per atom lower, so this one may be unstable to a distortion that this supercell can't hold."], "on_the_method": {"known_error": "This sort of defect wasn't checked systematically, but donors' levels deeper than 0.1 eV were 0.4 eV from measured ones on average, and anion vacancies' 0.2 eV."}}, "run_times": {"this_property": ["Our DFT code, r²SCAN DFPT permittivity and Born charges with their ground state (16 atoms, 72 k-points, further k-points of its own for the field's response): 61 s on 16 vCPUs (AMD EPYC).", "Our DFT code, RPA@r²SCAN dielectric matrix at one q-point with its ground state (16 atoms, 2 k-points, 1,131 empty bands, 150 eV screening cutoff): 30 s on 16 vCPUs (AMD EPYC).", "Our DFT code, DD-RSH-CAM single point (16 atoms, 32 k-points): 1.9 min on 16 vCPUs (AMD EPYC).", "Our DFT code, DD-RSH-CAM's screened stand-in single point with band energies (16 atoms, 32 k-points, bands at 4 k-points): 2.7 min on 16 vCPUs (AMD EPYC).", "Our DFT code, r²SCAN single point (16 atoms, 36 k-points): 13 s on 4 vCPUs (AMD EPYC).", "Our DFT code, HSE06 single point with band energies (16 atoms, 32 k-points, bands at 4 k-points): 2.3 min on 16 vCPUs (AMD EPYC).", "Our DFT code, r²SCAN single point with band energies (16 atoms, 64 k-points, bands at 4 k-points): 21 s on 4 vCPUs (AMD EPYC).", "Our DFT code, r²SCAN DFPT Γ-point phonons, permittivity and Born charges with their ground state (16 atoms, 72 k-points, further k-points of its own for the field's response): 2.1 min on 16 vCPUs (AMD EPYC).", "pydefect, finite-size charge corrections, 21 runs: 2 to 3 s each on 4 vCPUs (AMD EPYC), summing to 47 s.", "Its runs, timed or not, include those on the perfect crystal, and the semilocal search for the defect's structures."]}}